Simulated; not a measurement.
{"material": "amorphous SiO₂/largely crystalline HfO₂ with an oxide layer of 50% Ca and 50% Nb, at 3.6×10¹⁴ cations/cm²", "family": "thinner and thicker dipole layers between amorphous silica and largely crystalline hafnia", "design": {"dopant": "Ca", "codopant": "Nb", "share": 50, "cations": 4}, "added_cations_1e14_per_cm2": {"Ca": 1.81, "Nb": 1.81}, "method": "Learned potentials made this structure. NEP89 quenched the two films, and PET-MAD relaxed them, and then, with every mass set to 25 u, melted the middle of the stack at 5000 K, held it at 3200 K for 4.5 ps, cooled it to 1400 K in 9 ps and then to 100 K, and relaxed it. r²SCAN at 500 eV (PAW, Γ point, dipole correction) then relaxed it for up to 12 steps, towards 0.12 eV/Å. Atoms tagged 0 stayed where the potentials put them, and those tagged 2 moved as one body. The undoped stacks' and crystalline oxides' values were calculated beforehand in the DFT code, with the same PAW files. A threshold shift is the vacuum step of a blank, which is the same stack with a layer of HfO₂, less this stack's. The blank's layer has as many cations as this one. What HSE06 adds to the blank is taken from a blank with eight. No cell was tested for whether bonds still join the silica to the hafnia.", "check_against_measurements": "At this dose the method failed its check. With La, Al and Y, mean shifts from the blank were 0.165 V off, where predicting no shift gives 0.166, though the three came out in the measured order. From the stack with no layer, which wasn't the check's zero, they were 0.05 V off. The measured values were interpolated or scaled from other doses, and the other elements and quantities are unchecked at this one. No measured shift was compared for Ca. No measured shift was compared for Nb.", "limits": "There is no silicon channel, gate metal or fixed charge, and the layer was put at the interface by hand. The potentials have no explicit long-range electrostatics. PET-MAD's energies favour large dipoles more than r²SCAN's do, so it probably exaggerates differences between layers. The slab's free faces can set its gap. The melt's height is fixed by an assumed volume for each oxide, which the added thickness mostly repeats.", "note": "This is one small glass. Its step scatters from glass to glass by 0.6 to 1.2 V, depending on the layer, so only the mean of many is a prediction. A state's shares are as the DFT code divides it among the atoms, and another division would give other shares.", "zero_of_the_shifts": "The blank only adds HfO₂ to HfO₂, which should shift nothing, yet its vacuum step lies 0.21 ± 0.05 V from that of the stack with no layer, for an unknown cause. So the zero of these shifts is unsure by about that much, and those from the blank were mostly more negative than the measured ones.", "threshold_shift_of_all_cells_V": {"mean": -0.224, "standard_error": 0.067, "cells": 128, "mean_from_the_stack_with_no_layer": -0.011}, "r2SCAN": {"vacuum_step_hafnia_less_silica_eV": -1.554, "slab_gap_eV": 3.728, "highest_filled_state_shares": {"O": 0.94, "Si": 0.01, "Hf": 0.04, "Nb": 0.0, "Ca": 0.01}, "lowest_empty_state_shares": {"O": 0.33, "Si": 0.01, "Hf": 0.04, "Nb": 0.62, "Ca": 0.0}, "threshold_shift_V": 0.567, "largest_force_left_eV_per_angstrom": 0.087, "dopants": {"Ca": {"effective_coordination_number": 4.24, "oxygen_bond_angstrom": 2.332, "share_of_its_oxygens_on_Si": 0.44, "share_of_its_oxygens_on_Hf": 0.78}, "Nb": {"effective_coordination_number": 4.26, "oxygen_bond_angstrom": 1.906, "share_of_its_oxygens_on_Si": 0.44, "share_of_its_oxygens_on_Hf": 0.33}}, "Si_O_Si_bridges": 43, "oxygens_on_one_Si": 10, "O_O_bonds": 0}, "structure_from_the_learned_potentials": {"cell_angstrom": [10.5, 10.5, 28.0], "elements": "O O Si O O O O O O Si Si O Si Si Si O O O Si O O O Si O O O Si Si O O Si O O O Si O Si O O Si O O O O O Si O Si O Si Si O O Si Si Si O O O O O Si O O O O Si Si O O O O Hf Hf O Hf O O Hf O Hf O O Hf Hf O Hf O Hf O O O O O O Hf O O O O O Hf O Hf O O Hf Hf O O Hf O O O O O O O O O Hf O O O O Hf O O Hf Hf Hf O O Hf O Hf Hf O O O O O Hf O O Nb O O O O Ca O O Nb Ca", "tags": "10000100011111010100010000011110100100011101110110011100100100010010101011121212111122212122221111112211112121212221212212112212111122222222112211111111111", "positions_angstrom": [[5.251, 4.757, 10.212], [2.27, 1.735, 8.473], [4.449, 5.534, 6.275], [8.019, 7.15, 5.282], [8.524, 3.012, 6.507], [0.004, 5.228, 10.564], [5.318, 6.712, 5.534], [0.569, 9.319, 8.722], [6.514, 10.289, 7.773], [2.639, 0.671, 9.746], [2.292, 8.647, 11.404], [5.815, 8.941, 9.841], [0.104, 0.862, 14.347], [3.773, 2.518, 13.87], [6.81, 8.898, 8.59], [9.996, 1.566, 12.994], [5.598, 1.404, 5.91], [8.339, 9.02, 9.21], [6.651, 0.181, 6.174], [6.735, 7.722, 7.48], [9.37, 0.597, 7.926], [6.629, 0.198, 14.874], [8.494, 4.187, 7.619], [1.124, 5.967, 8.398], [9.398, 8.479, 6.973], [2.342, 7.92, 7.251], [1.857, 1.486, 6.885], [10.054, 3.676, 10.225], [3.327, 1.882, 10.602], [2.692, 3.019, 12.729], [8.721, 2.506, 12.653], [7.057, 4.287, 8.32], [1.551, 8.316, 12.785], [2.818, 5.676, 6.181], [5.484, 4.293, 8.664], [3.179, 2.178, 15.32], [4.62, 2.615, 6.407], [8.17, 0.663, 5.738], [8.886, 5.684, 7.203], [5.5, 8.616, 11.392], [1.919, 10.197, 10.911], [6.107, 7.1, 11.538], [1.88, 10.378, 6.653], [3.91, 8.644, 11.61], [0.842, 2.756, 10.669], [1.435, 5.836, 10.006], [4.791, 5.529, 7.87], [2.375, 3.125, 11.125], [6.184, 9.694, 12.448], [1.972, 9.331, 7.886], [1.638, 6.504, 6.931], [8.852, 3.131, 11.159], [1.581, 0.212, 14.307], [5.493, 5.578, 11.61], [9.27, 1.555, 6.603], [6.573, 7.714, 5.86], [1.898, 7.328, 10.464], [0.367, 1.914, 6.326], [4.869, 4.063, 5.675], [7.335, 1.646, 12.746], [4.868, 2.918, 8.009], [9.285, 6.987, 6.321], [3.149, 9.836, 8.878], [6.511, 4.587, 12.364], [9.59, 3.572, 8.648], [6.321, 9.27, 5.388], [6.214, 0.602, 13.365], [9.541, 9.507, 8.229], [4.777, 1.37, 13.291], [3.066, 2.214, 6.088], [2.509, 4.655, 10.49], [0.346, 6.641, 5.93], [4.745, 4.515, 18.373], [10.02, 7.091, 17.153], [10.1, 0.472, 19.082], [3.116, 0.749, 21.18], [6.61, 0.49, 18.98], [8.366, 9.841, 20.702], [4.957, 9.663, 18.678], [6.615, 7.436, 22.715], [9.861, 1.602, 17.406], [2.23, 5.046, 14.483], [1.308, 5.797, 17.049], [6.603, 1.396, 16.825], [10.116, 5.996, 21.192], [3.112, 4.622, 22.665], [8.37, 3.332, 22.288], [4.819, 0.244, 16.956], [4.868, 8.584, 22.286], [8.05, 2.63, 17.774], [1.368, 7.113, 20.899], [4.865, 1.867, 20.895], [4.867, 7.115, 20.897], [3.114, 9.873, 22.648], [6.309, 5.881, 14.848], [8.217, 9.376, 18.581], [10.387, 3.287, 18.364], [1.367, 0.764, 17.254], [9.846, 9.907, 14.618], [10.157, 8.493, 18.722], [10.115, 7.435, 22.714], [3.116, 5.996, 21.192], [3.159, 0.514, 19.078], [1.338, 4.586, 18.662], [8.341, 0.202, 16.999], [10.065, 5.796, 19.065], [6.615, 5.999, 21.189], [3.28, 1.641, 17.232], [10.12, 2.182, 22.708], [5.156, 2.707, 17.665], [8.366, 8.586, 22.286], [4.234, 5.544, 16.635], [8.371, 4.591, 20.709], [1.37, 1.866, 20.89], [1.362, 9.838, 20.701], [6.594, 5.205, 18.826], [6.618, 9.878, 22.658], [3.224, 8.523, 18.464], [4.872, 9.839, 20.702], [10.121, 4.625, 22.666], [1.345, 9.718, 18.56], [3.116, 2.179, 22.715], [6.439, 8.414, 18.719], [4.709, 3.862, 14.201], [4.862, 4.589, 20.709], [4.866, 3.332, 22.29], [9.031, 5.276, 16.727], [6.617, 4.625, 22.66], [2.896, 7.042, 17.171], [8.467, 4.468, 18.442], [1.116, 8.719, 14.645], [3.136, 5.817, 19.02], [8.365, 7.115, 20.897], [10.118, 0.747, 21.182], [6.616, 2.185, 22.711], [1.366, 8.582, 22.286], [6.616, 0.75, 21.183], [3.119, 7.433, 22.718], [10.116, 9.876, 22.657], [8.368, 1.866, 20.895], [10.27, 7.205, 15.071], [2.822, 3.338, 18.238], [1.369, 3.331, 22.288], [1.366, 4.587, 20.707], [3.204, 7.492, 15.171], [6.753, 4.259, 14.244], [8.666, 3.797, 13.706], [8.317, 8.046, 17.008], [10.31, 2.026, 15.474], [6.767, 2.875, 15.488], [10.45, 4.742, 14.952], [1.304, 8.46, 16.79], [4.195, 5.862, 12.6], [3.834, 5.741, 14.488], [7.973, 8.837, 15.025]]}, "structure_after_r2SCAN": {"cell_angstrom": [10.5, 10.5, 28.0], "elements": "O O Si O O O O O O Si Si O Si Si Si O O O Si O O O Si O O O Si Si O O Si O O O Si O Si O O Si O O O O O Si O Si O Si Si O O Si Si Si O O O O O Si O O O O Si Si O O O O Hf Hf O Hf O O Hf O Hf O O Hf Hf O Hf O Hf O O O O O O Hf O O O O O Hf O Hf O O Hf Hf O O Hf O O O O O O O O O Hf O O O O Hf O O Hf Hf Hf O O Hf O Hf Hf O O O O O Hf O O Nb O O O O Ca O O Nb Ca", "tags": "10000100011111010100010000011110100100011101110110011100100100010010101011121212111122212122221111112211112121212221212212112212111122222222112211111111111", "positions_angstrom": [[5.223, 4.724, 10.201], [2.27, 1.735, 8.473], [4.449, 5.534, 6.275], [8.019, 7.15, 5.282], [8.524, 3.012, 6.507], [-0.002, 5.208, 10.571], [5.318, 6.712, 5.534], [0.569, 9.319, 8.722], [6.514, 10.289, 7.773], [2.616, 0.655, 9.74], [2.241, 8.617, 11.366], [5.774, 8.888, 9.801], [-0.135, 0.704, 14.198], [3.637, 2.461, 13.78], [6.81, 8.898, 8.59], [9.805, 1.439, 12.843], [5.598, 1.404, 5.91], [8.334, 9.026, 9.211], [6.651, 0.181, 6.174], [6.735, 7.722, 7.48], [9.37, 0.597, 7.926], [6.443, 0.126, 14.764], [8.494, 4.187, 7.619], [1.124, 5.967, 8.398], [9.398, 8.479, 6.973], [2.342, 7.92, 7.251], [1.857, 1.486, 6.885], [10.022, 3.666, 10.219], [3.319, 1.861, 10.58], [2.561, 2.973, 12.659], [8.567, 2.448, 12.568], [7.057, 4.287, 8.32], [1.451, 8.23, 12.7], [2.818, 5.676, 6.181], [5.484, 4.293, 8.664], [2.968, 2.092, 15.185], [4.62, 2.615, 6.407], [8.17, 0.663, 5.738], [8.886, 5.684, 7.203], [5.434, 8.57, 11.342], [1.882, 10.18, 10.892], [6.05, 7.064, 11.524], [1.88, 10.378, 6.653], [3.854, 8.62, 11.586], [0.794, 2.718, 10.621], [1.424, 5.811, 9.991], [4.791, 5.529, 7.87], [2.328, 3.09, 11.057], [6.119, 9.652, 12.377], [1.972, 9.331, 7.886], [1.638, 6.504, 6.931], [8.785, 3.141, 11.115], [1.347, 0.062, 14.227], [5.432, 5.545, 11.594], [9.27, 1.555, 6.603], [6.573, 7.714, 5.86], [1.901, 7.301, 10.416], [0.367, 1.914, 6.326], [4.869, 4.063, 5.675], [7.157, 1.628, 12.637], [4.868, 2.918, 8.009], [9.285, 6.987, 6.321], [3.149, 9.836, 8.878], [6.445, 4.562, 12.358], [9.59, 3.572, 8.648], [6.321, 9.27, 5.388], [6.066, 0.569, 13.263], [9.541, 9.507, 8.229], [4.616, 1.298, 13.195], [3.066, 2.214, 6.088], [2.489, 4.611, 10.425], [0.346, 6.641, 5.93], [4.443, 4.327, 18.215], [9.7, 6.921, 16.967], [9.806, 0.281, 18.903], [2.802, 0.55, 20.992], [6.303, 0.299, 18.8], [8.052, 9.642, 20.513], [4.657, 9.466, 18.494], [6.301, 7.237, 22.526], [9.57, 1.42, 17.242], [2.048, 4.976, 14.3], [1.001, 5.594, 16.846], [6.324, 1.234, 16.686], [9.802, 5.798, 21.003], [2.798, 4.423, 22.477], [8.056, 3.133, 22.1], [4.528, 0.067, 16.778], [4.554, 8.384, 22.097], [7.762, 2.439, 17.659], [1.054, 6.914, 20.711], [4.551, 1.668, 20.706], [4.553, 6.916, 20.708], [2.8, 9.674, 22.46], [6.114, 5.851, 14.794], [7.916, 9.195, 18.394], [10.09, 3.114, 18.166], [1.081, 0.568, 17.085], [9.594, 9.753, 14.423], [9.842, 8.301, 18.548], [9.801, 7.236, 22.526], [2.802, 5.797, 21.003], [2.861, 0.326, 18.896], [1.031, 4.4, 18.481], [8.065, 0.034, 16.842], [9.757, 5.616, 18.868], [6.301, 5.8, 21.0], [2.994, 1.458, 17.068], [9.806, 1.983, 22.52], [4.86, 2.524, 17.53], [8.052, 8.387, 22.098], [3.971, 5.388, 16.494], [8.057, 4.392, 20.52], [1.056, 1.667, 20.701], [1.048, 9.639, 20.513], [6.289, 5.015, 18.652], [6.304, 9.679, 22.469], [2.931, 8.33, 18.316], [4.558, 9.64, 20.514], [9.807, 4.426, 22.478], [1.045, 9.535, 18.387], [2.802, 1.98, 22.526], [6.143, 8.226, 18.53], [4.568, 3.799, 14.11], [4.548, 4.39, 20.521], [4.552, 3.133, 22.102], [8.704, 5.097, 16.526], [6.303, 4.426, 22.471], [2.591, 6.852, 17.028], [8.163, 4.288, 18.254], [0.883, 8.581, 14.531], [2.811, 5.636, 18.842], [8.051, 6.916, 20.709], [9.804, 0.548, 20.993], [6.302, 1.986, 22.522], [1.052, 8.383, 22.098], [6.302, 0.551, 20.995], [2.805, 7.234, 22.529], [9.802, 9.677, 22.468], [8.054, 1.667, 20.707], [10.011, 7.065, 14.896], [2.518, 3.164, 18.05], [1.055, 3.132, 22.099], [1.052, 4.388, 20.518], [2.975, 7.39, 15.074], [6.617, 4.22, 14.241], [8.516, 3.683, 13.669], [8.023, 7.894, 16.788], [10.045, 1.851, 15.328], [6.54, 2.779, 15.41], [10.302, 4.612, 14.834], [1.01, 8.268, 16.66], [4.097, 5.82, 12.512], [3.653, 5.663, 14.377], [7.704, 8.662, 14.78]]}, "run_times": ["melt and quench of 2 cells with the learned potential PET-MAD, 64 runs (155 atoms): 2,238 to 5,243 s each on 4 vCPUs (AMD EPYC, Intel Xeon).", "r²SCAN relaxation, 128 runs (155 atoms): 98 to 640 s each on 16 vCPUs (AMD EPYC, Intel Xeon).", "HSE06 single point, 4 runs (155 atoms): 400 to 647 s each on 16 vCPUs (AMD EPYC)."]}